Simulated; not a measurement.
{"step": "SiH2(CH3)2* → SiH2CH3* + CH3*", "face": "Pt(111)", "about": "Part of a network of reactions for the thermal atomic layer deposition of Pt on itself. The slab was cut from the crystal at rev-vdW-DF2's lattice (a = 3.954 Å), and is 6.8 Å thick, with its lowest 50% of atoms held. In rev-vdW-DF2's tests of this slab with Cl, CO and an adatom, a finer k-mesh than the energies' moved an energy of adsorption by up to 0.02 eV (1.5%), a wider cell (where the site was the same) by 0.03 eV (1.7%), and more held layers by 0.04 eV (2.7%), where the percentages are of those energies' mean size.", "method": "Plane-wave PAW DFT in our DFT code. rev-vdW-DF2 made the structures and vibrations, from starts that learned potentials proposed, and r²SCAN+rVV10, optB88-vdW and RPBE are single points on those structures. optB88-vdW is close kin to rev-vdW-DF2, so their agreement shows little, and RPBE has no dispersion, so it binds large fragments too weakly. A star marks what is adsorbed. Each fragment is alone in its cell on a clean face, where a film that grows is crowded and rough. Energies are electronic, with no zero-point energy unless they say so. The slab is Pt76, with its lowest 38 atoms held, in a cell of 1.29 nm² by 25 Å, with a dipole correction. Its k-mesh is 2×2 shifted for structures and 3×3 shifted for energies, which are extrapolated from a Gaussian smearing of 0.2 eV. Each energy had a search for lower electronic states. rev-vdW-DF2's also tested for a magnet, and the other methods have spin only where it found one. Wavenumbers are with the slab held still, so by the reduced mass the stretch of a bond to one of its atoms is too low, by up to about half where that atom is much the lighter. Reactants and products are each at their lowest found, and apart, from runs that aren't among those timed here. For a metal complex that any cycle doses, a whole silane, H2, O2, O3 and N2O, that is only among the forms in which it lands from the gas. Free molecules and solids were relaxed in rev-vdW-DF2 too, in cells and meshes of their own, and each method has one cutoff for them and the slab. Atoms count as bonded within 1.22 times the sum of their covalent radii plus 0.1 Å, and hollows of different stacking aren't told apart.", "search": "The learned potential PET-MAD began 36 scans and 80 guesses with the bonds half made, and refined the lowest. Another learned potential climbed from 32 copies of the lowest tops. DFT tried 4 of the lowest paths, and a lower one may exist. Moves between sites and conformers are taken to be faster than the step. One calculator jumped between all these structures, which is the likely cause of any warning on its trajectory's energy.", "known_errors": ["Against 15 barriers of small molecules on Ru, Rh, Ir and NiAl, derived from measurements (three are those of functionals that match molecular beams, one of them RPBE), the mean absolute error was 0.41 eV (46% of the mean size) in rev-vdW-DF2, 0.50 (55%) in r²SCAN+rVV10, 0.35 (39%) in optB88-vdW and 0.16 (18%) in RPBE. On average rev-vdW-DF2 put the 7 from the gas 0.56 eV (77%) too low, the 5 splittings on the surface 0.29 eV (31%) too low and the 3 recombinations 0.28 eV (22%) too high. In rev-vdW-DF2, 29 differences between them of over 0.2 eV (0.87 on average) were 58% off, and 86% had the right sign. So rev-vdW-DF2 missed our pass mark (0.2 eV and 25%, with differences under 50% off and 85% right in sign). RPBE met it. Trends between faces are barely tested. No measured case had a halogen, a precursor or a large ligand, or was on Mo or a silicide.", "A random 162 steps were searched again on PET-MAD alone, about three times as hard and from another seed. In rev-vdW-DF2 its top was over 0.1 eV lower (about 14% of a typical barrier) in 24, and that much higher in 11. Only 10 of the lower ones were converged saddles that lead to the products, and those were at most 0.5 eV lower.", "As a test of the program alone, VASP made r²SCAN+rVV10 single points on the same structures for 1099 steps of smaller fragments without spin. Its barriers differed from our DFT code's by a mean 0.004 eV (0.6% of their mean size), and by at most 0.03."], "outcome": "On the lowest proposed path DFT couldn't converge this step's saddle, so the barrier is only an estimate, which may be too high or too low. The top is no stationary point: DFT relaxed it with its reacting coordinates held where PET-MAD's path was highest, and with springs on any other bond within the adsorbate that was about to part. Its distances from the slab were held too, as a first relaxation slid away from that point or was otherwise unsound. ", "in_rev-vdW-DF2": {"apart": {"CH3*": "C to 1 Pt", "SiH2CH3*": "Si to 1 Pt"}, "at_the_top": {"bonds_to_the_slab_Å": "none, and the nearest contact is 2.01 Å", "own_bonds_Å": {"C1–Si5": 1.87, "Si5–H6": 1.5, "Si5–H7": 1.5, "Si5–C8": 1.93}, "bader_charge_e": 0.11, "bader_charges_e": {"C1": -0.74, "Si5": 2.68, "C8": -0.72}, "work_function_eV": {"clean": 5.95, "with_it": 5.43}, "largest_move_of_a_slab_atom_Å": 0.08, "wavenumbers_cm-1": "85i 24 40 67 76 107 147 162 222 417 574 604 669 693 761 830 847 869 902 1099 1226 1370 1373 1387 1390 2081 2142 2595 2876 2906 2981 3008 3020", "structure_Å": "C1 0.00 0.00 3.31; H2 0.29 0.00 2.25; H3 0.65 0.72 3.84; H4 0.21 -1.01 3.70; Si5 -1.82 0.42 3.50; H6 -2.22 0.49 4.93; H7 -2.64 -0.63 2.81; C8 -2.23 2.10 2.65; H9 -1.30 2.49 2.19; H10 -2.63 2.89 3.30; H11 -3.07 1.86 1.94"}}, "notes": ["SiH2(CH3)2* has no energy, as it relaxed to SiH(CH3)2* + H*.", "Past the top further bonds part, to give SiCH3* + CH3* + 2 H*, so the path doesn't end at the equation's products, and any backward rate follows only from detailed balance."], "doubts": ["Some of these results are doubtful; see the notes after them."], "notes_on_the_results": {"doubts": ["On PET-MAD the molecule broke as it landed in 71 of 112 tries, so it probably also has a faster way to split than this one."]}, "run_times": ["a search for a fragment's poses with the learned potential PET-MAD (87 atoms): 679 s on 16 vCPUs (AMD EPYC).", "a search for a step's saddles with the learned potential PET-MAD (87 atoms): 3,304 s on 16 vCPUs (Intel Xeon).", "rev-vdW-DF2 search for a saddle and its ends in our DFT code, with the learned potential PET-MAD choosing the steps (87 atoms): 4,882 s on 16 vCPUs (AMD EPYC).", "rev-vdW-DF2 relaxation of a slab in our DFT code (76 atoms): 85 s on 16 vCPUs (Intel Xeon).", "rev-vdW-DF2 single point on a slab in our DFT code, with a search for lower electronic states, 3 runs (76 to 87 atoms): 26 to 1,025 s each on 16 vCPUs (AMD EPYC, Intel Xeon).", "r²SCAN+rVV10 single point on a slab in our DFT code, with a search for lower electronic states, 2 runs (76 to 87 atoms): 201 to 350 s each on 16 vCPUs (AMD EPYC).", "optB88-vdW single point on a slab in our DFT code, with a search for lower electronic states, 2 runs (76 to 87 atoms): 106 to 306 s each on 16 vCPUs (AMD EPYC, Intel Xeon).", "RPBE single point on a slab in our DFT code, with a search for lower electronic states, 2 runs (76 to 87 atoms): 88 to 129 s each on 16 vCPUs (AMD EPYC, Intel Xeon).", "searches for saddles and their ends with a learned potential, and not DFT (87 atoms): 47 s on one shared H100.", "rev-vdW-DF2 relaxation of a held top in our DFT code, with the learned potential PET-MAD choosing the steps (87 atoms): 124 s on 16 vCPUs (AMD EPYC).", "rev-vdW-DF2 force constants of an adsorbate by finite differences in our DFT code, 2 runs (87 atoms): 725 to 1,546 s each on 16 vCPUs (Intel Xeon)."]}